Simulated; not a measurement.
{"formula": "Ag2InGeS4", "space_group": "I-4", "property": "optical response and colour of a metal", "method": {"name": "r²SCAN", "program": "dft", "known_error": "In our tests on 21 metals, its reflectance near 633 nm missed the measured one by 4 percentage points in the median, but by 19 to 28 in copper, TiN and AuAl₂, and in an earlier test by 38 in VN."}, "notes": ["The spectrum is that of independent particles, without local fields or spin–orbit coupling. The free electrons' damping isn't calculated, but taken as 0.1 eV. The transitions between bands are smeared by 0.1 eV, and their lifetimes, which would smooth peaks and dips, are left out.", "A reflectance is a flat surface's at normal incidence, and the colour is that of its mirror reflection in daylight. They and ε are means over polarisations. The film is free-standing and has that mean ε, and the sunlight is AM1.5G. The sphere is far smaller than the wavelength, and a value for a range is a mean over photon energy. The dip is the lowest clear local minimum from 390 to 750 nm, and its place is only rough.", "r²SCAN puts the filled d bands of Ag too high, so any transitions from them begin too low, in a true metal by some tenths of an eV.", "The lowest plasmon is taken as the first energy at which ε₁ rises through zero with an ε₂ under 2, or under 5 if that zero is sharp. The strongest peak of energy loss can lie far higher."], "structure": {"cell": {"a": 5.846, "c": 11.248}, "sites": [["Ag", "2a", 0, 0, 0], ["Ag", "2c", 0, 0.5, 0.25], ["In", "2b", 0, 0, 0.5], ["Ge", "2d", 0, 0.5, 0.75], ["S", "8g", 0.2339, 0.2564, 0.6289]], "relaxed_in": "r²SCAN", "starting_structure": "a calculated one from the Alexandria database"}, "values": {"unscreened_plasma_energy_of_free_electrons_eV": 1.86, "least_unscreened_plasma_energy_over_polarisations_eV": 1.43, "polarisation_of_plasmon_and_onset": "across c", "lowest_plasmon_eV": 0.7, "interband_onset_eV": 1.21, "width_of_clear_window_above_plasmon_eV": 0.51, "reflectance_percent": {"450 nm": 22, "550 nm": 27, "633 nm": 21, "650 nm": 22}, "permittivity_at_633_nm": {"ε1": 6.3, "ε2": 2.5}, "dip_in_reflectance": {"wavelength_nm": 470, "reflectance_percent": 21}, "interband_ε2": {"0.5 eV": 0.0, "0.75 eV": 0.0, "1 eV": 0.0, "1.25 eV": 2.2, "1.5 eV": 2.5, "2 eV": 2.1, "3 eV": 4.9, "5 eV": 6.8}, "colour_CIELAB": {"L*": 57, "a*": -8, "b*": 4, "C*": 9}, "sunlight_absorbed_by_an_opaque_piece_percent": 77, "daylight_through_a_10_nm_film_percent": 65, "width_of_hyperbolic_range_eV": 0.09, "absorption_of_a_small_sphere_in_water_um2_per_um3": {"400 to 700 nm": 6.9, "700 to 1350 nm": 2.7}, "mean_interband_ε2_from_800_to_2500_nm": 1.0}, "ground_state": {"method": "r²SCAN", "program": "dft", "energy_above_hull_meV_per_atom": 108, "magnetic_order": "none"}, "notes_on_the_results": {"notes": ["The free electrons' plasma energy is 1.86 eV (2.0 across c and 1.4 along c). The plasmon is given for light polarised across c, where the crystal conducts best. With the transitions between bands, the lowest plasmon lies at 0.70 eV, where that polarisation's ε₁ rises through zero and ε₂, with the free electrons' part, is 1.2. By axis, the lowest plasmons are: 0.70 eV across c and 0.50 eV along c.", "Up to 8 eV, the mean ε₂ of the transitions between bands has 5 peaks, of which the lowest in energy and the most prominent are 3.6 at 1.4 eV, 5.4 at 2.4 eV, 6.5 at 3.1 eV and 8.1 at 6.1 eV. For light polarised across c, the ε₂ of the transitions between bands first reaches 1 at 1.21 eV. It stays under 1 from the plasmon up to 1.21 eV, which is a clear window of 0.51 eV.", "Between 0.5 and 5 eV, a small sphere of it in water absorbs with its most prominent peak at 0.60 eV, where its cross-section for each volume is 22 μm² per μm³ and ε is −3.1 + 1.9i for the polarisation that absorbs most. By 5 eV that cross-section has risen further, to 39. The sphere's plasmon needs ε₁ near −3.5 and a small ε₂.", "From 0.55 eV to 0.64 eV the crystal is hyperbolic: ε₁ is negative for one polarisation and positive for another, and in both larger in size than ε₂. The loss matters least at 0.58 eV, where ε is −3.9 + 2.1i across c and 2.2 + 1.0i along c. Its lower end is set by the positive ε₁, and just beyond it ε is 1.2 + 1.3i along c. Its upper end is set by the negative ε₁, and just beyond it ε is −1.4 + 1.5i across c."]}, "run_times": {"this_property": ["r²SCAN single point with independent-particle optics (8 atoms, 432 k-points, 99 bands, k·p interpolation between the k-points): 84 s on 4 vCPUs (AMD EPYC)."]}}